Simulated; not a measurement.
{"formula": "Cu(BF4)2", "space_group": "C2/m", "property": "surface energy and band edges", "of": {"face": "(1 0 0)", "termination": "F, with B at 1.32 Å, F at 1.68 Å and 2 F at 1.99 Å beneath it as cut"}, "method": {"name": "r²SCAN+rVV10 on a slab, with HSE06 for the band edges that are marked so", "program": "dft", "known_error": "Magnets with a gap are untested, and on ten faces of other crystals ionisation energies were on average 0.8 eV too low in r²SCAN and 0.4 eV off in HSE06, and up to 1.7 and 1.1 too low."}, "notes": ["The slab was started in the crystal's magnetic order, and no other was tried at the face.", "Layers, chains or molecules can stay where the learned potential left them, with forces under the limit, so the outer atoms' moves are unsure.", "The moments are sizes, for each element's outermost atoms, however deep those lie. Each is within a sphere whose radius is about 0.4 of its atom's shortest bond, so a change in that bond at the face changes the value by that alone.", "The cut isn't flat, but goes round some atoms.", "The cut breaks no bond between nearest neighbours.", "The slab's atoms weren't shaken in DFT, so any distortion that orders the orbitals at the face may have been missed. In our tests with a U on six faces whose ions have a choice of orbitals, shaking lowered two surface energies, by 12 and 23%.", "The slab is bare and stoichiometric. A learned potential (PET-OMat) chose its cut and starting positions, from which r²SCAN+rVV10 relaxed it, with its middle held. A reconstruction may have been missed.", "The remaining notes are on the crystal's structure and ground state.", "Without a U, the gap in r²SCAN+rVV10 of a compound with moments on an open d shell can be several times too narrow.", "r²SCAN+rVV10 can choose the wrong magnetic order, or give one to a crystal that really has none."], "caution": "The crystal's structure or ground state is in some doubt; see the notes after the results.", "structure": {"cell": {"a": 9.03, "b": 5.743, "c": 4.866, "beta": 96.7}, "sites": [["Cu", "2a", 0, 0, 0], ["B", "4i", 0.2006, 0, 0.6739], ["F", "4i", 0.1612, 0, 0.3915], ["F", "4i", 0.3481, 0, 0.7485], ["F", "8j", 0.1262, 0.1934, 0.7966]], "relaxed_in": "r²SCAN+rVV10", "starting_structure": "a calculated one from the Alexandria database", "slab": {"atoms": 55, "thickness_A": 22.4, "surface_cell": {"a": 4.87, "b": 5.74, "gamma": 90.0}}}, "values": {"surface_energy_J_per_m2": 0.17, "ionisation_energy_eV": 9.55, "electron_affinity_eV": 8.12, "ionisation_energy_hse06_eV": 11.82, "electron_affinity_hse06_eV": 6.87, "gap_at_face_eV": 1.43, "tensile_surface_stress_averaged_over_directions_N_per_m": 0.2, "outer_atoms_move_out_from_slab_middle_A": {"F": 0.04}, "moment_within_spheres_of_topmost_atoms_μB": {"Cu": 0.77}, "their_moment_within_spheres_in_the_crystal_μB": {"Cu": 0.77}}, "ground_state": {"method": "r²SCAN+rVV10", "program": "dft", "energy_above_hull_meV_per_atom": 42, "magnetic_order": "ferromagnetic", "kind_of_order_is_decided_in_this_method": false}, "notes_on_the_results": {"notes": ["The remaining notes are on the crystal's structure and ground state.", "The crystal's relaxation moved far from the starting structure.", "The magnetic order is undecided, since the lowest states are too close to rank with confidence."]}, "run_times": {"this_property": ["The learned potential PET-OMat, first guess at the structure, which DFT may not use (11 atoms): 15 s on 4 vCPUs (AMD EPYC).", "The learned potential PET-OMat, screening and relaxations of candidate slabs, 3 runs (at most 96 atoms): from 78 s (1 face) to 7.0 min (14 faces) on 16 vCPUs (AMD EPYC), summing to 9.9 min.", "r²SCAN+rVV10 relaxation in a fixed cell, 6 runs (spin-polarised, cell with vacuum): from 29 s (33 atoms, 12 k-points, 5 steps) to 68 s (44 atoms, 8 k-points, 7 steps) on 16 vCPUs (Intel Xeon), summing to 4.4 min.", "r²SCAN+rVV10 single point, 9 runs (spin-polarised, cell with vacuum): from 18 s (33 atoms, 9 k-points) to 52 s (55 atoms, 20 k-points) on 16 vCPUs, summing to 4.2 min.", "r²SCAN+rVV10 single point, 3 runs (11 atoms, spin-polarised): from 21 s (135 k-points) to 31 s (120 k-points) on 4 vCPUs (Intel Xeon), summing to 83 s.", "r²SCAN+rVV10 single point with band energies, 3 runs (spin-polarised, cell with vacuum): from 1.7 min (55 atoms, 20 k-points, bands at 38 k-points) to 3.3 min (55 atoms, 20 k-points, bands at 28 k-points) on 16 vCPUs (Intel Xeon), summing to 7.5 min.", "r²SCAN+rVV10 single point with band energies (11 atoms, 60 k-points, bands at 1 k-point, spin-polarised): 11 s on 4 vCPUs (Intel Xeon).", "HSE06 single point, 4 runs (spin-polarised): from 23 s (11 atoms, 60 k-points) to 2.9 min (44 atoms, 6 k-points, cell with vacuum) on 16 vCPUs (Intel Xeon), summing to 8.3 min.", "Together these used 9.3 vCPU-hours.", "These runs were for 3 cuts of its faces together."]}}